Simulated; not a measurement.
{"formula": "Cs4Pd(PO4)2", "space_group": "P-1", "property": "electric field gradients and quadrupole couplings", "method": {"name": "r²SCAN", "program": "dft", "known_error": "In our tests on 74 crystals, 83 quadrupole couplings of various elements lay typically 10% from the measured ones, and within 25% four times in five, though small ones can be far off."}, "notes": ["The gradients are for atoms at rest. Vzz is the tensor's principal value of largest size. A coupling is the size of eQVzz/h, for the isotope's tabulated quadrupole moment Q (Stone, IAEA, INDC(NDS)-0833, 2021). A site's number counts its element's sites in the structure's order.", "The remaining notes are on the crystal's structure and ground state.", "In our tests on compounds of Rh, Ir, Pd, Pt or Au with oxygen or a halogen, the gap in r²SCAN was typically 30 to 50% narrower than HSE06's, which may itself be too wide."], "caution": "Some of these results are doubtful; see the notes after them.", "structure": {"cell": {"a": 6.305, "b": 7.205, "c": 7.717, "alpha": 81.78, "beta": 71.82, "gamma": 72.71}, "sites": [["Cs", "2i", 0.2912, 0.7745, 0.5095], ["Cs", "2i", 0.3266, 0.3004, 0.1111], ["Pd", "1a", 0, 0, 0], ["P", "2i", 0.1367, 0.2467, 0.722], ["O", "2i", 0.1172, 0.7636, 0.161], ["O", "2i", 0.1791, 0.2173, 0.5223], ["O", "2i", 0.1897, 0.4284, 0.7545], ["O", "2i", 0.2832, 0.0602, 0.813]], "relaxed_in": "r²SCAN", "starting_structure": "a calculated one from the Open Quantum Materials Database"}, "values": {"sites": {"Cs1": {"Vzz_1e21_V_per_m2": -9.4, "asymmetry": 0.43, "isotope": "133Cs", "quadrupole_coupling_size_MHz": 0.779, "highest_NQR_line_MHz": 0.164}, "Cs2": {"Vzz_1e21_V_per_m2": 13.5, "asymmetry": 0.27, "isotope": "133Cs", "quadrupole_coupling_size_MHz": 1.12, "highest_NQR_line_MHz": 0.239}, "Pd": {"Vzz_1e21_V_per_m2": null}, "P": {"Vzz_1e21_V_per_m2": 4.09, "asymmetry": 0.8}, "O1": {"Vzz_1e21_V_per_m2": -9.94, "asymmetry": 0.59, "Vzz_axis": "at 90° to its shortest bond (to P)", "isotope": "17O", "quadrupole_coupling_size_MHz": 6.15, "highest_NQR_line_MHz": 1.74}, "O2": {"Vzz_1e21_V_per_m2": 7.4, "asymmetry": 0.32, "Vzz_axis": "towards a neighbouring P", "isotope": "17O", "quadrupole_coupling_size_MHz": 4.58, "highest_NQR_line_MHz": 1.35}, "O3": {"Vzz_1e21_V_per_m2": 7.51, "asymmetry": 0.41, "Vzz_axis": "towards a neighbouring P", "isotope": "17O", "quadrupole_coupling_size_MHz": 4.65, "highest_NQR_line_MHz": 1.35}, "O4": {"Vzz_1e21_V_per_m2": -9.91, "asymmetry": 0.57, "Vzz_axis": "at 90° to its shortest bond (to P)", "isotope": "17O", "quadrupole_coupling_size_MHz": 6.14, "highest_NQR_line_MHz": 1.74}}}, "ground_state": {"method": "r²SCAN", "program": "dft", "energy_above_hull_meV_per_atom": 0, "magnetic_order": "none"}, "notes_on_the_results": {"notes": ["In 10²¹ V/m², Vzz comes out as −15.6 (asymmetry 0.53) at Pd. That isn't given as a value, since it's what is left of large parts that cancel, on which our codes have disagreed.", "By Löwdin's projections, O1's p orbital along the axis of Vzz holds 1.82 electrons, and the two across it 1.59 each on average; O3's p orbital along the axis of Vzz holds 1.56 electrons, and the two across it 1.74 each on average; O4's p orbital along the axis of Vzz holds 1.82 electrons, and the two across it 1.59 each on average. These counts move charge from anions to cations, so they compare only between sites with like neighbours, and to about 0.03 electron. In our tests such counts followed large changes of a gradient, but not always those of about 10%.", "Where the asymmetry is near 1, Vzz's sign and axis say little.", "The remaining notes are on the crystal's structure and ground state.", "The crystal's relaxation moved far from the starting structure."]}, "run_times": {"this_property": ["r²SCAN single point with electric field gradients (15 atoms, 140 k-points): 8 s on 16 vCPUs (AMD EPYC).", "r²SCAN single point (15 atoms, 140 k-points): 21 s on 16 vCPUs (Intel Xeon).", "Together these used 7.7 vCPU-minutes."]}}